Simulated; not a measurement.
{"fragment": "Hf(N(CH3)2)2(NH2)Cp", "formula": "HfC9H19N3", "abbreviations": {"Cp": "cyclopentadienyl, C5H5"}, "face": "HfN(100)", "about": "Part of a network of reactions for the thermal atomic layer deposition of HfN on itself. The slab was cut from the crystal at rev-vdW-DF2's lattice (a = 4.529 Å), and is 6.9 Å thick, with its lowest 50% of atoms held and Hf and N outermost. In rev-vdW-DF2 it had the lowest surface energy of 6 endings with the film's own formula, of 6 low-index faces that aren't polar, each in its smallest cell. In rev-vdW-DF2's tests of this slab with Cl, CO and an adatom, a finer k-mesh than the energies' moved an energy of adsorption by up to 0.02 eV (1.1%), a wider cell (where the site was the same) by 0.01 eV (0.6%), and more held layers by 0.07 eV (3.0%), where the percentages are of those energies' mean size. Its low work function can bring the program's warning of density in the vacuum, but 7.5 Å more vacuum moved the energies of NH₃, NH₂ and Br by at most 0.001 eV (0.1% of their binding). Vibrations are taken on a rigid slab, so by the reduced mass the stretch of a bond to one of its N, other than H's, can be a quarter or more too low.", "method": "Plane-wave PAW DFT. rev-vdW-DF2 made the structures and vibrations, from starts that learned potentials proposed, and r²SCAN+rVV10, optB88-vdW and RPBE are single points on those structures. optB88-vdW is close kin to rev-vdW-DF2, so their agreement shows little, and RPBE has no dispersion, so it binds large fragments too weakly. A star marks what is adsorbed. Each fragment is alone in its cell on a clean face, where a film that grows is crowded and rough. Energies are electronic, with no zero-point energy unless they say so. The slab is Hf60N60, with its lowest 60 atoms held, in a cell of 1.54 nm² by 25 Å, with a dipole correction. Its k-mesh is 2×2 shifted for structures and 3×3 shifted for energies, which are extrapolated from a Gaussian smearing of 0.2 eV. Each energy had a search for lower electronic states. rev-vdW-DF2's also tested for a magnet, and the other methods have spin only where it found one. Free molecules and solids were relaxed in rev-vdW-DF2 too, in cells and meshes of their own, and each method has one cutoff for them and the slab. Atoms count as bonded within 1.22 times the sum of their covalent radii plus 0.1 Å, and hollows of different stacking aren't told apart. Wavenumbers are with the slab held still, so by the reduced mass the stretch of a bond to one of its atoms is too low, by up to about half where that atom is much the lighter.", "search": "The learned potential PET-MAD relaxed 112 starts, which were made by docking it at random sites. It then tried 96 changes to the lowest. Another learned potential relaxed 144 more starts. DFT relaxed 4 of the proposed structures.", "known_errors": ["Against 9 binding energies of H, O and small molecules on Ru, Rh and Ir, derived from measurements, the mean absolute error was 0.33 eV (29% of the mean size) in rev-vdW-DF2, 0.49 (43%) in r²SCAN+rVV10, 0.33 (29%) in optB88-vdW and 0.29 (25%) in RPBE. In rev-vdW-DF2, all of them were too strong. RPBE's error is mostly that of NH₃ and two alkanes, which it binds too weakly or not at all. In rev-vdW-DF2, 7 differences between them of over 0.2 eV (0.61 on average) were 25% off, and 100% had the right sign. So rev-vdW-DF2 missed our pass mark (0.2 eV and 25%, with differences under 50% off and 85% right in sign). Trends between faces are barely tested. No measured case had a halogen, a precursor or a large ligand, or was on Mo or a compound.", "In all 26 whole reactions that were checked against tabulated enthalpies (of metal halides, carbonyls and RuO₄), all four methods put the way from the gaseous precursor to the film too far uphill, by a mean 1.6 to 1.9 eV a molecule (47% to 57% of the mean size). Their spread doesn't show this error, and how it's shared among the steps is unknown.", "A random 75 early fragments were searched again, about three times as hard and from another seed. In rev-vdW-DF2 that found a state over 0.1 eV lower (3% of a mean formation energy) in 6 of them, by at most 0.8 eV. The larger ones among them had had about 50 to 65 starts on PET-MAD, where later ones have 112."], "first_starts_that_became_something_else_on_PET-MAD": {"Hf(N(CH3)2)(NH2)(Cp)* + N(CH3)2*": 1}, "formation_energy_eV": {"reaction": "Hf(solid) + 9 CH4(g) + 3 NH3(g) → Hf(N(CH3)2)2(NH2)(Cp)* + 13 H2(g)", "rev-vdW-DF2": 3.81, "r²SCAN+rVV10": 4.1, "optB88-vdW": 3.23, "RPBE": 8.41, "range": "5.18 eV, 106% of their mean size (0.87 eV without RPBE)", "signs": "agree"}, "in_rev-vdW-DF2": {"bonded": "Hf to 4 Hf and 1 N; N to 1 Hf (×3)", "bonds_to_the_slab_Å": {"Hf1–N(s)": [2.37], "Hf1–Hf(s)": [3.23, 3.37, 3.37, 3.48], "N6–Hf(s)": [2.27], "N15–Hf(s)": [2.27], "N30–Hf(s)": [2.25]}, "own_bonds_Å": {"Hf1–N6": 2.44, "C2–N6": 1.47, "N6–C7": 1.47, "Hf1–N15": 2.44, "C11–N15": 1.48, "N15–C16": 1.47, "Hf1–C20": 2.58, "Hf1–C22": 2.56, "C20–C22": 1.42, "Hf1–C24": 2.56, "C22–C24": 1.42, "Hf1–C26": 2.58, "C24–C26": 1.42, "Hf1–C28": 2.57, "C20–C28": 1.41, "C26–C28": 1.41, "Hf1–N30": 2.27}, "bader_charge_e": -0.83, "bader_charges_e": {"Hf1": 1.82, "C2": 0.28, "N6": -1.18, "C7": 0.31, "C11": 0.28, "N15": -1.18, "C16": 0.31, "C20": -0.12, "C22": -0.16, "C24": -0.16, "C26": -0.12, "C28": -0.16, "N30": -1.3}, "work_function_eV": {"clean": 2.87, "with_it": 2.8}, "d_band_centre_of_the_bonded_atoms_when_clean_eV": 1.44, "largest_move_of_a_slab_atom_Å": 0.19, "wavenumbers_cm-1": "51 63 77 81 109 110 125 130 174 182 217 227 231 232 237 251 253 255 294 312 315 328 367 369 374 412 429 445 470 493 494 589 594 626 694 759 783 784 831 837 873 884 886 889 1003 1013 1014 1024 1052 1052 1066 1067 1083 1084 1107 1108 1135 1189 1189 1249 1356 1358 1370 1376 1386 1387 1413 1414 1425 1426 1432 1432 1445 1455 1465 1465 1518 2747 2753 2762 2764 2869 2870 2907 2909 3005 3007 3009 3010 3125 3145 3157 3170 3174 3368 3427", "poses_and_their_eV_above_it_on_the_structures_mesh": [["Hf to 4 Hf and 1 N; N to 1 Hf (×3)", 0.0], ["Hf to 4 Hf and 1 N; N to 1 Hf (×3); C to 1 Hf", 0.16], ["Hf to 4 Hf and 1 N; N to 1 Hf (×3)", 0.28]], "structure_Å": "Hf1 0.00 0.00 2.47; C2 2.32 -2.41 2.66; H3 1.42 -2.96 2.37; H4 2.47 -2.53 3.75; H5 3.22 -2.88 2.20; N6 2.22 -1.00 2.25; C7 3.40 -0.32 2.79; H8 3.42 -0.32 3.90; H9 3.48 0.71 2.42; H10 4.33 -0.85 2.47; C11 -3.22 0.90 2.66; H12 -3.40 0.97 3.75; H13 -3.28 -0.16 2.37; H14 -4.06 1.46 2.19; N15 -1.93 1.48 2.25; C16 -1.90 2.84 2.79; H17 -1.90 2.86 3.90; H18 -1.03 3.40 2.43; H19 -2.81 3.41 2.47; C20 0.78 -0.93 4.75; H21 1.82 -1.17 4.91; C22 -0.24 -1.80 4.28; H23 -0.13 -2.84 4.02; C24 -1.46 -1.07 4.28; H25 -2.43 -1.48 4.02; C26 -1.19 0.24 4.75; H27 -1.90 1.03 4.91; C28 0.20 0.34 5.00; H29 0.72 1.22 5.38; N30 1.16 1.94 2.29; H31 0.67 2.70 2.77; H32 2.06 1.88 2.77; Hf(s) -1.84 1.36 -0.01; Hf(s) 1.29 2.15 0.05; Hf(s) -1.07 -1.79 0.01; Hf(s) 2.06 -0.98 -0.01; N(s) 0.12 0.20 0.11"}, "run_times": ["a search for a fragment's poses with the learned potential PET-MAD (152 atoms): 1,503 s on 16 vCPUs (Intel Xeon).", "relaxations with a learned potential, and not DFT (152 atoms): 43 s on one shared H100.", "rev-vdW-DF2 relaxation of a slab, 5 runs (120 to 152 atoms): 125 to 4,320 s each on 16 vCPUs (AMD EPYC, Intel Xeon).", "a run of the DFT code that needed more memory, 2 runs (120 to 152 atoms): 868 to 1,107 s each on 16 vCPUs (Intel Xeon).", "rev-vdW-DF2 single point on a slab, with a search for lower electronic states, 2 runs (120 to 152 atoms): 928 to 1,939 s each on 32 vCPUs (AMD EPYC, Intel Xeon).", "r²SCAN+rVV10 single point on a slab, with a search for lower electronic states, 2 runs (120 to 152 atoms): 899 to 1,023 s each on 16 vCPUs (Intel Xeon).", "optB88-vdW single point on a slab, with a search for lower electronic states, 2 runs (120 to 152 atoms): 219 to 234 s each on 16 vCPUs (AMD EPYC).", "RPBE single point on a slab, with a search for lower electronic states, 2 runs (120 to 152 atoms): 162 to 194 s each on 16 vCPUs (AMD EPYC).", "rev-vdW-DF2 single point on a slab, with a search for lower electronic states (120 atoms): 70 s on 16 vCPUs (AMD EPYC).", "rev-vdW-DF2 force constants of an adsorbate by finite differences in the DFT code, 6 runs (152 atoms): 1,522 to 4,427 s each on 16 vCPUs (AMD EPYC, Intel Xeon)."]}